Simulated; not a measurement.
{"formula": "CsYZnSe3", "space_group": "Cmcm", "property": "electric field gradients and quadrupole couplings", "method": {"name": "r²SCAN+rVV10", "program": "dft", "known_error": "In our tests on 74 crystals, 83 quadrupole couplings of various elements lay typically 10% from the measured ones, and within 25% four times in five, though small ones can be far off."}, "notes": ["The gradients are for atoms at rest. Vzz is the tensor's principal value of largest size. A coupling is the size of eQVzz/h, for the isotope's tabulated quadrupole moment Q (Stone, IAEA, INDC(NDS)-0833, 2021). A site's number counts its element's sites in the structure's order.", "The remaining notes are on the crystal's structure and ground state.", "The gap in r²SCAN+rVV10 is typically 20 to 30% too narrow, by our tests."], "structure": {"cell": {"a": 4.129, "b": 15.784, "c": 10.908}, "sites": [["Cs", "4c", 0, 0.2589, 0.25], ["Y", "4a", 0, 0, 0], ["Zn", "4c", 0, 0.5409, 0.25], ["Se", "4c", 0, 0.946, 0.25], ["Se", "8f", 0, 0.3807, 0.5587]], "relaxed_in": "r²SCAN+rVV10", "starting_structure": "a measured one from the Crystallography Open Database"}, "values": {"sites": {"Cs": {"Vzz_1e21_V_per_m2": 5.55, "asymmetry": 0.47, "isotope": "133Cs", "quadrupole_coupling_size_MHz": 0.461, "highest_NQR_line_MHz": 0.096}, "Y": {"Vzz_1e21_V_per_m2": 3.07, "asymmetry": 0.21}, "Zn": {"Vzz_1e21_V_per_m2": -3.83, "asymmetry": 0.2, "Vzz_axis": "along c", "isotope": "67Zn", "quadrupole_coupling_size_MHz": 11.3, "highest_NQR_line_MHz": 3.36}, "Se1": {"Vzz_1e21_V_per_m2": 11.3, "asymmetry": 0.61}, "Se2": {"Vzz_1e21_V_per_m2": 15.5, "asymmetry": 0.01}}}, "ground_state": {"method": "r²SCAN+rVV10", "program": "dft", "energy_above_hull_meV_per_atom": 0, "magnetic_order": "none"}, "run_times": {"this_property": ["r²SCAN+rVV10 single point with electric field gradients (12 atoms, 120 k-points): 33 s on 4 vCPUs (AMD EPYC)."]}}